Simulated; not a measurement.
{"material": "A free film of polar orthorhombic (Pca2₁) Hf0.5Zr0.5O2 with (011) faces, 8 layers of cations thick, at its crystal's own lattice, with 1 × (O replaced by N on the polarisation's positive face and H⁺ added on its negative one) in the cell", "series": ["A free film of polar orthorhombic (Pca2₁) Hf0.5Zr0.5O2 with (011) faces, 8 layers of cations thick, at its crystal's own lattice. What changes is what cancels the polarisation's bound charge.", "A free film of a compound in the phase polar orthorhombic (Pca2₁) with (011) faces, 8 layers of cations thick, at its crystal's own lattice, with 1 × (O replaced by N on the polarisation's positive face and H⁺ added on its negative one) in the cell. What changes is the compound."], "method": "Plane-wave PAW DFT in VASP 6.6.1, with static nuclei and a 600 eV cutoff, on a neutral periodic film of Zr8Hf8O31HN with 14 Å of vacuum and a dipole correction. It was cut from the crystal's r²SCAN+rVV10 structure (indexed on a cell of 5.248, 5.039 and 5.061 Å at 90.0°, 90.2° and 90.0°), with a face of 5.248 × 7.142 Å at 89.9°. Hf and Zr fill alternate planes, which cross the film. Energies are on a 2×1 k-mesh that is shifted off Γ. Levels are on a 2×2 one with Γ, which can miss a band's edge, and so are HSE06's energies, as differences from r²SCAN+rVV10's. One-shot HSE06 is HSE06's energy and levels on r²SCAN+rVV10's orbitals, without self-consistency. There is no vibrational energy, substrate or electrode. The learned potential PET-MAD, with an electrostatic term of ours, relaxed 1122 arrangements of a face on 2 cuts of the crystal, with the inside held, and then 59 whole films. With its steps, r²SCAN+rVV10 relaxed 7 structures, and this is the lowest that keeps the phase. The others ended +0.06, +0.07, +0.07, +0.07, +0.08 and +0.08 eV from it. No larger cell was searched, and no other phase unless the film fell into it. Every atom was free, with no symmetry. The other functionals' values are single points on that structure and on its crystal's. By our own marks, a film keeps its phase if at most a twentieth of its middle layers' bonds break, as few are new, and as vectors they lie within 0.35 Å of the crystal's on average. A bond that moves by over 1.2 Å counts as broken.", "known_errors": ["We have no measured energy for this sort of ending.", "The crystals' ionisation energies in HSE06, one-shot or self-consistent, against 9 from photoemission on oxides and GaN: 7% off on average (our mark is 10%), and 3 are too large in size; the changes between them are 71% off (mark 50%), and 24 of 27 go the right way. This missed our marks.", "A search with twice the effort, from another seed, found a lower form, by over 0.02 J/m², in 3 of 34 films with an ending or moved ions that keep their phase. The largest gain was 0.09 J/m², or 8% of their mean surface energy.", "The records give the forms so found, but a film with no such start may have missed as much.", "With hydrogen on the faces, the levels depend on which of several nearly tied arrangements is lowest. In 33 of our first 94 watered films with several forms, those within 0.1 eV of each other differed by over 0.5 eV in the vacuum's step, and by up to 1.9 eV, or 30% of an ionisation energy.", "In PBEsol, Quantum ESPRESSO's energies for each area differ from VASP's by 1.1% on average, in 82 of our bare films.", "On average over the 306 of our bare Hf0.5Zr0.5O2 films that had both, one-shot HSE06 differs from self-consistent HSE06 by 0.2% in the energy for each area, +0.05 eV (+0.6%) in the ionisation energy and +0.13 eV (+2.4%) in the gap."], "doubts": ["Some of these results are doubtful; see the notes after them."], "thickness_at_the_crystal's_density_nm": 1.43, "r²SCAN+rVV10_phase": "Of the 81 bonds that its middle has as cut, it has broken 0, and it has made 1 new. As vectors they lie 0.10 Å from the crystal's. The coordination there is 6.7. So it keeps its phase.", "energies": {"about": "The film's energy over that of its crystal and the gases, for the area of its two faces, so it's their mean. The cell takes up 1 NH3 and gives off 1 H2O, as free molecules at 0 K.", "surface_energy_J_per_m2": {"r²SCAN+rVV10": 2.124, "r²SCAN": 1.887, "PBEsol": 1.73, "LDA": 1.951, "one-shot HSE06": 1.739, "HSE06": 1.734, "spread_as_percent_of_the_main_value": 19}, "the_compound's_usual_phase": "monoclinic (P2₁/c)", "the_film's_energy_over_that_phase's_crystal_and_the_gases_meV_per_cation": {"r²SCAN+rVV10": 659.7, "r²SCAN": 606.3, "PBEsol": 561.3, "LDA": 613.8, "one-shot HSE06": 574.5, "HSE06": 573.7}, "its_own_crystal's_part_of_that_meV_per_cation": {"r²SCAN+rVV10": 38.7, "r²SCAN": 54.6, "PBEsol": 55.2, "LDA": 43.3, "one-shot HSE06": 66.1, "HSE06": 66.5}, "energy_of_the_change_from_the_bare_film_eV": {"for": "each pair of charges", "r²SCAN+rVV10": 0.417, "r²SCAN": 0.511, "PBEsol": 0.367, "LDA": 0.34, "one-shot HSE06": 0.482, "HSE06": 0.484, "methods_agree_on_the_sign": "yes"}}, "r²SCAN+rVV10_stress": {"about": "The film's stress beyond its crystal's, as the mean of its two faces. It's positive where a face would shrink, and x is along the cell's first axis.", "surface_stress_N_per_m": {"xx": -0.25, "yy": 4.12, "xy": -0.23}}, "r²SCAN+rVV10_polarisation": {"the_crystal's_bound_charge_by_formal_charges": "0.91 e on each face of the cell (39 μC/cm²), positive on the bottom", "opposite_charge_of_the_moved_ions_e": 1, "cations'_mean_shift_against_the_anions_along_x_y_and_the_normal_A": {"in_the_crystal": [0.016, 0.204, -0.203], "in_the_film's_middle": [0.021, 0.208, -0.208]}, "about_that_shift": "The film's is the crystal's, plus the mean change in each middle cation's offset from the centre of the 8 anions that are its nearest in the unstrained crystal.", "that_shift_in_the_middle_along_the_crystal's_as_percent_of_it": 102}, "levels_eV": {"the_top's_vacuum_over_the_bottom's": {"r²SCAN+rVV10": -0.26, "r²SCAN": -0.26, "PBEsol": -0.24, "LDA": -0.26, "HSE06": -0.33}, "about_the_edges": "Against the vacuum beside each face. The film's own edges are its last filled and first empty levels, wherever in the film they lie. The crystal's edges are those of the bulk, placed by the mean potential at the middle layers' cations, so they leave out surface states and confinement.", "the_film's_own_edges": {"r²SCAN+rVV10": {"top": {"ionisation_energy": 5.68, "electron_affinity": 1.81}, "bottom": {"ionisation_energy": 5.95, "electron_affinity": 2.08}, "gap": 3.87}, "one-shot HSE06": {"top": {"ionisation_energy": 6.38, "electron_affinity": 1.37}, "bottom": {"ionisation_energy": 6.64, "electron_affinity": 1.64}, "gap": 5.0}, "HSE06": {"top": {"ionisation_energy": 6.24, "electron_affinity": 1.42}, "bottom": {"ionisation_energy": 6.57, "electron_affinity": 1.75}, "gap": 4.82}}, "the_crystal's_edges": {"r²SCAN+rVV10": {"top": {"ionisation_energy": 6.12, "electron_affinity": 1.54}, "bottom": {"ionisation_energy": 6.39, "electron_affinity": 1.81}, "gap": 4.58}, "one-shot HSE06": {"top": {"ionisation_energy": 6.87, "electron_affinity": 1.08}, "bottom": {"ionisation_energy": 7.14, "electron_affinity": 1.34}, "gap": 5.79}, "HSE06": {"top": {"ionisation_energy": 6.77, "electron_affinity": 1.06}, "bottom": {"ionisation_energy": 7.1, "electron_affinity": 1.39}, "gap": 5.71}}, "change_in_the_crystal's_ionisation_energy_from_the_bare_film_as_the_faces'_mean": {"r²SCAN+rVV10": 0.0, "one-shot HSE06": 0.0, "HSE06": -0.01, "methods_agree_on_the_sign": "too close to tell"}}, "r²SCAN+rVV10_structure": {"about": "Coordinations are Hoppe's effective ones, with their weighted bond lengths. An anion's charge is Bader's, with its hydrogens'. A face's anions are those down to 1.2 Å under its outer layer of cations.", "space_group_within_0.05_A": "P1", "its_cut_leaves_two_like_faces": false, "the_crystal": {"coordination": 6.8, "bond_A": 2.139, "bader_charge_e": 2.67, "anions": ["4 O on 3 cations at 2.11 Å, -1.33 e", "4 O on 4 cations at 2.18 Å, -1.34 e"]}, "layers_of_cations_from_the_top": {"coordination": [5.3, 6.8, 6.7, 6.7, 6.7, 6.8, 6.6, 5.3], "bond_A": [2.087, 2.146, 2.137, 2.139, 2.138, 2.147, 2.158, 2.082], "bader_charge_e": [2.62, 2.68, 2.67, 2.67, 2.66, 2.65, 2.61, 2.53]}, "spacings_between_them_A": [1.609, 1.876, 1.736, 1.843, 1.716, 2.007, 1.283], "their_changes_from_the_crystal's_percent": [-9.5, 4.6, -2.3, 2.8, -3.4, 11.9, -27.8], "each_face's_anions_and_any_foreign_ones_inside": {"top": ["1 O on 2 cations at 2.06 Å, -1.31 e", "3 O on 3 cations at 2.12 Å, -1.31 e", "1 OH on 2 cations at 2.21 Å, -0.72 e"], "bottom": ["1 O on 2 cations at 2.00 Å, -1.27 e", "3 O on 3 cations at 2.13 Å, -1.32 e"], "inside": ["1 N on 4 cations at 2.13 Å, -1.62 e"]}, "cell_A": [[5.248, 0.0, 0.0], [0.018, 7.142, 0.0], [0.0, 0.0, 27.4]], "fractional_positions": {"H": "0.0026 0.9003 0.7440", "O": "0.3835 0.9694 0.7413; 0.2607 0.4994 0.7243; 0.8613 0.8809 0.7218; 0.7277 0.4573 0.7142; 0.1155 0.2128 0.6754; 0.2198 0.7506 0.6582; 0.6191 0.1412 0.6557; 0.7175 0.7167 0.6475; 0.3457 0.4621 0.6117; 0.8487 0.3982 0.5949; 0.2551 0.0047 0.5925; 0.7535 0.9649 0.5809; 0.1140 0.7186 0.5463; 0.2237 0.2547 0.5276; 0.6155 0.6425 0.5265; 0.7259 0.2175 0.5174; 0.3571 0.9627 0.4814; 0.8582 0.8945 0.4621; 0.2616 0.5094 0.4618; 0.7570 0.4719 0.4522; 0.1194 0.2225 0.4175; 0.6141 0.1420 0.3964; 0.2334 0.7532 0.3955; 0.7295 0.7179 0.3847; 0.8352 0.3854 0.3401; 0.2978 0.4744 0.3352; 0.7500 0.9746 0.3181; 0.6828 0.6314 0.2729; 0.1737 0.7425 0.2643; 0.2586 0.2484 0.2565; 0.7746 0.2360 0.2560", "Zr": "0.4448 0.2330 0.7147; 0.9567 0.9730 0.6476; 0.4535 0.7376 0.5878; 0.9587 0.4776 0.5215; 0.4633 0.2406 0.4579; 0.9598 0.9869 0.3876; 0.4630 0.7517 0.3237; 0.9975 0.4724 0.2758", "Hf": "0.5061 0.7174 0.7114; 0.0064 0.4921 0.6611; 0.5192 0.2304 0.5838; 0.0218 0.9963 0.5235; 0.5257 0.7311 0.4526; 0.0234 0.5023 0.3976; 0.5200 0.2311 0.3150; 0.0379 0.0141 0.2692", "N": "0.2471 0.0169 0.3297"}}, "notes_on_the_results": {"doubts": ["The bare film that its change counts from is only metastable, 0.35 J/m² over one that has left the phase, in r²SCAN+rVV10."]}, "run_times": ["a crystal's r²SCAN+rVV10 relaxation in VASP, with steps from PET-MAD, 2 runs (12 atoms): 255 to 281 s each on 16 vCPUs (AMD EPYC, Intel Xeon).", "a search of the faces with the learned potential PET-MAD, 6 runs (48 to 49 atoms): 270 to 866 s each on 16 vCPUs (AMD EPYC, Intel Xeon).", "a film's r²SCAN+rVV10 relaxation in VASP, with steps from PET-MAD, 13 runs (48 to 49 atoms): 348 to 2,193 s each on 16 vCPUs (AMD EPYC, Intel Xeon).", "relaxations with the learned potential PET-MAD, 2 runs (48 to 49 atoms): 44 to 83 s each on 8 vCPUs (AMD EPYC, Intel Xeon).", "a film's single points in VASP, in r²SCAN+rVV10, r²SCAN, PBEsol and the LDA, with Bader's charges by critic2, 2 runs (48 to 49 atoms): 595 to 727 s each on 16 vCPUs (AMD EPYC, Intel Xeon).", "a film's one-shot HSE06 single point in VASP, after one in r²SCAN+rVV10, 2 runs (48 to 49 atoms): 774 to 780 s each on 16 vCPUs (AMD EPYC).", "a film's HSE06 single point in VASP, after one in r²SCAN+rVV10, 2 runs (48 to 49 atoms): 4,811 to 6,727 s each on 32 vCPUs (AMD EPYC).", "a crystal's single points in VASP, in r²SCAN+rVV10, r²SCAN, PBEsol and the LDA, with Bader's charges by critic2 (12 atoms): 135 s on 8 vCPUs (AMD EPYC).", "a crystal's one-shot HSE06 single point in VASP, after one in r²SCAN+rVV10, 3 runs (12 atoms): 174 to 210 s each on 8 vCPUs (AMD EPYC).", "a crystal's HSE06 single point in VASP, after one in r²SCAN+rVV10, 3 runs (12 atoms): 929 to 1,441 s each on 32 vCPUs (AMD EPYC).", "a crystal's single points in VASP, in r²SCAN+rVV10, r²SCAN, PBEsol and the LDA, with Bader's charges by critic2, 2 runs (12 atoms): 169 to 322 s each on 16 vCPUs (AMD EPYC).", "a molecule's r²SCAN+rVV10 relaxation in VASP, and its single points in the other functionals, 2 runs (3 to 4 atoms): 344 to 457 s each on 16 vCPUs (AMD EPYC, Intel Xeon)."]}